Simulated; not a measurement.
{"formula": "SbPCl4F6", "space_group": "P4/n", "property": "refractive index and optical absorption", "method": {"name": "r²SCAN+rVV10 by independent particles, moved to HSE06's gap, without excitons, local fields, phonons or spin–orbit coupling", "program": "dft", "known_error": "In our tests on three crystals of molecules or rare-gas atoms the refractive index was 6 to 9% too high, partly because their relaxed cells are denser than the measured ones."}, "notes": ["If p, d or f levels of Sb form a band edge, spin–orbit coupling mixes them, which can brighten a weak or forbidden transition, though not one that parity forbids, and can shrink the spread between polarisations.", "The onsets rest on HSE06's gap, which is too narrow in such crystals, and leave out excitons, which lower a real edge and so take back much of that error, or reverse it. In our two tests, that gap lay 0.3 and 0.4 eV above the measured edge of absorption.", "The remaining notes are on the crystal's structure and ground state.", "In a crystal of molecules, the gap in r²SCAN+rVV10 was typically 35 to 45% narrower than by G₀W₀ in our tests."], "values": {"refractive_index_at_long_wavelengths": 1.6, "electronic_permittivity": 2.56, "refractive_index_at_589_nm": 1.62, "birefringence_at_long_wavelengths": 0.003, "birefringence_at_589_nm": 0.004, "abbe_number": 54, "onset_of_direct_absorption_at_1_per_μm_eV": 6.52, "onset_above_band_gap_eV": 0.12, "onset_of_direct_absorption_at_10_per_μm_eV": 7.11, "direct_absorption_at_589_nm_per_μm": 0, "efficiency_of_an_ideal_solar_cell_0.5_μm_thick_by_direct_absorption_percent": 0.0}, "structure": {"origin_choice": 2, "cell": {"a": 8.397, "c": 6.456}, "sites": [["Sb", "2c", 0.25, 0.25, 0.3445], ["P", "2a", 0.25, 0.75, 0], ["Cl", "8g", 0.0682, 0.698, 0.1741], ["F", "2c", 0.25, 0.25, 0.0527], ["F", "2c", 0.25, 0.25, 0.6385], ["F", "8g", 0.0411, 0.3358, 0.3459]], "relaxed_in": "r²SCAN+rVV10", "starting_structure": "a measured one from the Crystallography Open Database"}, "ground_state": {"method": "r²SCAN+rVV10", "program": "dft", "energy_above_hull_meV_per_atom": 136, "magnetic_order": "none"}, "notes_on_the_results": {"notes": ["Every transition is moved up by 1.12 eV, which makes the least direct gap 6.42 eV, as in HSE06. That is also its band gap, to within 0.02 eV.", "The transition across r²SCAN+rVV10's least direct gap, at Γ, is forbidden or nearly so: its Kane energy 2|p|²/m is under 0.01 eV. The first transition at that point whose mean Kane energy is 1 eV or more lies 0.66 eV higher.", "Some polarisation reaches 1 per μm at 6.50 eV, and at 7.06 eV all of them do, a spread of 0.56 eV. By axis, it is first reached at 6.50 eV across c and 7.06 eV along c. In between, the strongest absorption falls back to 1.3 per μm, at 6.90 eV.", "Up to 13 eV, the mean ε₂, smoothed by 0.1 eV, has 5 peaks, of which the lowest in energy and the most prominent are 4.0 at 8.3 eV, 2.9 at 8.8 eV, 5.8 at 11.3 eV and 5.3 at 12.8 eV.", "The remaining notes are on the crystal's structure and ground state.", "Its volume ends 5% smaller than in the measured structure from which it began. The calculation leaves out thermal and zero-point expansion."]}, "run_times": {"this_property": ["HSE06 single point with band energies (24 atoms, 3×3×3 k-mesh, bands at 5 k-points): 33 s on 16 vCPUs (Intel Xeon).", "r²SCAN+rVV10 single point with independent-particle optics (24 atoms, 54 k-points, 179 bands, k·p interpolation between the k-points): 34 s on 16 vCPUs (Intel Xeon).", "r²SCAN+rVV10 single point with independent-particle optics (24 atoms, 54 k-points, 1 k-point for the optics, 53 empty bands): 17 s on 16 vCPUs (Intel Xeon).", "Together these used 22 vCPU-minutes."]}}